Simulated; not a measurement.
{"formula": "Rb2ZnP2Se6", "space_group": "P-1", "property": "spin–orbit splittings at the band edges", "method": {"name": "r²SCAN with spin–orbit coupling", "program": "dft", "known_error": "In our tests on 11 semiconductors with no atom heavier than tellurium, r²SCAN's split-off energies were typically 5% under the measured ones (in Carrier and Wei, arXiv:cond-mat/0403409), while its gaps are usually too narrow, and its spin splittings have had only one test against measurement (Sakano et al., arXiv:1205.3005)."}, "notes": ["The bands, and so the gap, were made self-consistent with spin–orbit coupling, with no atom moved.", "The crystal has an inversion, which with time reversal keeps every level twofold, so no band's spins are split.", "The remaining notes are on the crystal's structure and ground state.", "The gap in r²SCAN+rVV10 is typically 20 to 30% too narrow, by our tests."], "structure": {"cell": {"a": 7.59, "b": 7.443, "c": 12.711, "alpha": 105.68, "beta": 96.37, "gamma": 111.12}, "sites": [["Rb", "2i", 0.0888, 0.2364, 0.4076], ["Rb", "2i", 0.2035, 0.401, 0.1043], ["Zn", "2i", 0.4478, 0.0215, 0.7501], ["P", "2i", 0.3449, 0.8793, 0.9704], ["P", "2i", 0.4138, 0.829, 0.4592], ["Se", "2i", 0.1247, 0.7453, 0.3662], ["Se", "2i", 0.2074, 0.0103, 0.8663], ["Se", "2i", 0.2389, 0.8974, 0.1267], ["Se", "2i", 0.3244, 0.5832, 0.8806], ["Se", "2i", 0.4194, 0.7101, 0.6007], ["Se", "2i", 0.4062, 0.2553, 0.6539]], "relaxed_in": "r²SCAN+rVV10", "starting_structure": "a calculated one from the Materials Cloud three-dimensional crystals database, as copied in the data set Massive Atomic Diversity"}, "values": {"r²SCAN_gap_without_the_coupling_eV": 2.22, "r²SCAN_gap_with_the_coupling_eV": 2.2, "valence_top_at": "Γ", "conduction_bottom_at": "Γ", "valence_spin_splitting_meV": 0, "valence_spin_splitting_coefficient_α_eV_Å": 0, "conduction_spin_splitting_meV": 0, "conduction_spin_splitting_coefficient_α_eV_Å": 0}, "ground_state": {"method": "r²SCAN+rVV10", "program": "dft", "energy_above_hull_meV_per_atom": 0, "magnetic_order": "none"}, "notes_on_the_results": {"notes": ["Without the coupling, neither edge is a threefold level that lies clear of the other bands, so no split-off energy is given."]}, "run_times": {"this_property": ["r²SCAN single point (22 atoms, 18 k-points): 26 s on 4 vCPUs (AMD EPYC).", "r²SCAN single point (22 atoms, 75 k-points): 24 s on 16 vCPUs (AMD EPYC).", "r²SCAN single point with band energies, 2 runs (22 atoms, 18 k-points): 24 s (bands at 68 k-points) and 27 s (bands at 94 k-points) on 16 vCPUs (AMD EPYC).", "r²SCAN+SOC single point with band energies (22 atoms, 18 k-points, with a search for the band edges over many further k-points): 36 s on 16 vCPUs (Intel Xeon).", "Together these used 31 vCPU-minutes."]}}